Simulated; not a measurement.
{"formula": "Mg3Rh2Au", "space_group": "Cmmm", "property": "electric field gradients and quadrupole couplings", "method": {"name": "r²SCAN", "program": "dft", "known_error": "These runs use's own PAW data, which differ from the ground state's."}, "notes": ["The gradients are for atoms at rest. Vzz is the tensor's principal value of largest size. A coupling is the size of eQVzz/h, for the isotope's tabulated quadrupole moment Q (Stone, IAEA, INDC(NDS)-0833, 2021). A site's number counts its element's sites in the structure's order.", "Spin–orbit coupling is left out, which can move the gradients at and beside Au. In our tests it moved some heavy elements' by next to nothing, and Bi's in Bi₂Se₃ by over half."], "caution": "Some of these results are doubtful; see the notes after them.", "structure": {"cell": {"a": 4.365, "b": 13.074, "c": 3.245}, "sites": [["Mg", "2a", 0, 0, 0], ["Mg", "4i", 0, 0.3256, 0], ["Rh", "4j", 0, 0.1621, 0.5], ["Au", "2c", 0.5, 0, 0.5]], "relaxed_in": "r²SCAN", "starting_structure": "a calculated one from the Alexandria database"}, "values": {"sites": {"Mg1": {"Vzz_1e21_V_per_m2": 1.05, "asymmetry": 0.13, "isotope": "25Mg", "quadrupole_coupling_size_MHz": 5.06, "highest_NQR_line_MHz": 1.51}, "Mg2": {"Vzz_1e21_V_per_m2": 0.48, "asymmetry": 0.62, "isotope": "25Mg", "quadrupole_coupling_size_MHz": 2.29, "highest_NQR_line_MHz": 0.646}, "Rh": {"Vzz_1e21_V_per_m2": 0.66, "asymmetry": 0.53}, "Au": {"Vzz_1e21_V_per_m2": 28.0, "asymmetry": 0.1, "Vzz_axis": "along c", "isotope": "197Au", "quadrupole_coupling_size_MHz": 370, "highest_NQR_line_MHz": 185}}}, "ground_state": {"method": "r²SCAN", "program": "dft", "energy_above_hull_meV_per_atom": 0, "magnetic_order": "none"}, "notes_on_the_results": {"notes": ["By Löwdin's projections in the DFT code, Au's d orbitals hold 9.80 electrons, and dxy + dx²−y² − (dxz + dyz)/2 − dz² is −0.03, with z along the axis of Vzz. These counts move charge from anions to cations, so they compare only between sites with like neighbours, and to about 0.03 electron. A positive imbalance makes Vzz more positive, but uneven p orbitals, which aren't counted, often outweigh it.", "The gradient at Au is less sure than the known error says. Those of linear gold(I) were 11 to 38% too small, and those of square-planar gold(III) up to 1.9 mm/s off, most of all where the measured one is near zero.", "At Mg1, Mg2 and Rh, a coarser mesh of k-points may change the gradient by up to a quarter, or by 0.04 × 10²¹ V/m² where it is small."]}, "run_times": {"this_property": ["r²SCAN single point with electric field gradients (6 atoms, 4,160 k-points): 2.1 min on 4 vCPUs (Intel Xeon).", "r²SCAN single point with electric field gradients on a coarser k-mesh as a check (6 atoms, 1,950 k-points): 35 s on 4 vCPUs (Intel Xeon).", "r²SCAN single point (6 atoms, 972 k-points): 23 s on 4 vCPUs (AMD EPYC).", "Together these used 12 vCPU-minutes."]}}